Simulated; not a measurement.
{"property": "formation energy and charge levels of a defect in a 2D semiconductor or insulator", "host": "monolayer PtSe₂ (1T)", "formula": "PtSe2", "defect": "an adatom of vanadium (V)", "symbol": "V_ad", "series": ["Adatoms on monolayer PtSe₂, with what is put in changing", "Monolayers with V as an adatom, with the host changing"], "method": "Plane-wave PAW DFT in our DFT code, on a free-standing monolayer that repeats only in its plane, with no symmetry and no vibrations. r²SCAN+rVV10 made 139 rough relaxations in a cell of 36 sites at one k-point, from different sites, remade bonds, random moves and net spins, and from the lowest neutral shapes among 120 relaxations in a learned potential. The search had no starts from the learned potential PET-MAD. In 3,051 other cases its starts gave a neutral form over 0.1 eV (4% of a typical gap) below the other first starts' in 1.0%, and such a form of another defect in 2.4%. That test covered only neutral states. r²SCAN+rVV10 relaxed the lowest few at each charge in the main cell of 75 sites at Γ, and HSE06, which has no dispersion here, relaxed the lowest few of those, and each charge's shape at the next. r²SCAN+rVV10 also tried HSE06's lowest. rev-vdW-DF2 relaxed only r²SCAN+rVV10's lowest, or failing that HSE06's. Each of these three functionals has its own lattice, which is held. Forces were brought under 0.025 eV/Å. The charges from −2 to +2 were tried. The screened hybrid is a single point on HSE06's structure. It is r²SCAN with a share of exact exchange that follows the sheet's calculated screening, from 6% at short range to 100% at long range. Spin–orbit coupling is only in the values that name it, which are single points with any moment along the normal. Each listed charge's lowest state in the main cell was tested by our DFT code's search for lower electronic states. A charged cell is corrected to a lone defect by our own form of the dielectric-slab correction (after Komsa and others, Phys. Rev. X 4, 031044), with r²SCAN+rVV10's static polarisabilities and the far atoms' potentials.", "lab_check_and_known_error": "This kind missed its lab check for levels, sites and ionisation energies, and passed it for the type of doping. The levels were measured by tunnelling in Mo and W dichalcogenides on substrates, while these sheets are free, and are themselves uncertain by 0.1 to 0.35 eV. With spin–orbit shifts added, HSE06's one-electron levels missed 21 measured depths by 0.30 eV on average (14% of the gap, against a mark of 10%), mostly by being shallower, and ordered 87% of clearly different pairs rightly. Its charge transition levels missed 12 by 0.29 eV (15%), the screened hybrid's by 0.27 (14%), and both ordered only 55% rightly. HSE06 had the measured type of doping in 24 of 26 cases, and the site, shape or spin in 10 of 14, some of them measured on thicker crystals, and two hosts' ionisation energies missed by 3% on average. Before doubtful measurements were set aside those were 25 of 29, 10 of 15 and, for three hosts, 6%. No formation energy was checked against a measurement. In r²SCAN+rVV10, and mostly in Mo and W dichalcogenides, a cell about twice as large moved formation energies and levels by 0.02 eV on average (under 1% of the mean energy or gap), though a shallow carrier's can move by 0.2. In that functional VASP repeated 49 formation energies to 0.02 eV on average (0.7% of their mean size), and 99 levels to under 0.01 eV (0.3% of the gap). In 59 cases from across this kind, a search with three times the starts found an HSE06 state that was over 0.1 eV lower (4% of a typical gap) at 10 of 195 charges, by up to 0.85 eV, though at none in a Mo or W dichalcogenide.", "definitions": "A defect counts as named while its guests stay near their sites and no other atom leaves its own by most of a bond. Other defects of the same atoms, such as swaps, weren't searched in full. Charge transition levels are thermodynamic, between the lowest shapes and spins found at each charge, and include the weakly screened energy of charging a sheet in vacuum. Of the band gaps, only the screened hybrid's and G₀W₀'s have that energy too, so a level just beyond another method's edge (a negative depth) can be inside a free sheet's gap. The screened hybrid's depths can be a few tenths of an eV too large, as its gap is mostly wider than G₀W₀'s and lacks spin–orbit coupling. A substrate or a dielectric would narrow the gap, and make donors and acceptors shallower. A carrier spreads over the cell if its mean weight on the outer half of the atoms is over 60% of that on all. A charge that is only such a carrier isn't counted, and a method that doesn't hold a charge has no value for its levels. A defect that is positive at mid-gap acts as a donor, and one that is negative as an acceptor, while a neutral one may still be a deep trap. There two charges are given where a level lies within 0.1 eV, and a neutral defect's spread carrier counts as given up. The screening length is 2π times the in-plane polarisability. One-electron levels are Kohn–Sham eigenvalues above that method's valence band, aligned by the far atoms with no charge correction. They're among the ten bands on either side of the last filled one, less those that spread over the cell. Without spin or spin–orbit coupling each holds two electrons. HSE06's solid reservoirs have r²SCAN+rVV10's cells, which are scaled to its own minimum unless they hold layers, chains or molecules. In a limit that is rich in one of the host's elements, the monolayer sets the other's, and no further compound is considered. A method in which the monolayer is unstable against its elements has no such limits. Heights count from the bent sheet, and nearest atoms are in Å from the defect's middle, with z along the normal. Moments are Hirshfeld's. A small v is a vacancy.", "notes": ["HSE06 suits metals poorly, so its formation energies that rest on metallic Pt are less sure, though the levels don't rest on that. In HSE06, r²SCAN+rVV10 and rev-vdW-DF2 that metal has a cohesion of about 4.9, 6.1 and 5.9 eV an atom.", "HSE06 suits metals poorly, so its formation energies that rest on metallic vanadium are less sure, though the levels don't rest on that. In HSE06, r²SCAN+rVV10 and rev-vdW-DF2 that metal has a cohesion of about 3.5, 4.9 and 5.6 eV an atom.", "In HSE06 and r²SCAN+rVV10 neutral V_ad is metastable, since the same atoms are lower as another defect, which is described at the end. No barrier between them was calculated, and no other neutral value is of that form.", "V_ad(+2) is counted, in r²SCAN+rVV10 and the runs that start from it, with another shape. There: One V lies 0.10 Å beyond the sheet's outer plane of atoms, in line with a site of Se on the sheet's far side along the normal, with 4 Se at 2.37, 2.41, 2.44 and 2.53 Å and 3 Pt at 2.56, 2.63 and 2.75 Å. Of the host's atoms, these have drawn apart: Pt–Se from 2.51 to 3.48 Å. The sheet bends by 0.2 Å across the cell.", "V_ad(0) has another spin within 0.05 eV in HSE06, so its spin is undecided.", "V_ad(0) ended with another shape in rev-vdW-DF2 than it started with.", "In HSE06 the level to the charge -2 lies well inside the conduction band, and isn't listed."], "host_values": {"lattice_constants_Å": {"HSE06": [3.692], "r²SCAN+rVV10": [3.684], "rev-vdW-DF2": [3.719]}, "bonds_in_HSE06_Å": {"Pt–Se": [2.5]}, "band_gap_eV": {"HSE06": 1.98, "screened hybrid": 2.47, "r²SCAN+rVV10": 1.57, "rev-vdW-DF2": 1.3, "r²SCAN+rVV10 with spin–orbit coupling": 1.4, "G₀W₀ from r²SCAN, on HSE06's structure": 2.35}, "valence_band_from_the_vacuum_eV": {"HSE06": -6.13, "screened hybrid": -6.44, "r²SCAN+rVV10": -5.95, "rev-vdW-DF2": -5.86, "r²SCAN+rVV10 with spin–orbit coupling": -5.75}, "static_screening_length_in_r²SCAN+rVV10_Å": 45.9, "formation_energy_eV_per_formula_unit": {"HSE06": -1.55, "r²SCAN+rVV10": -1.06, "rev-vdW-DF2": -0.88}}, "formation_energy_when_neutral_eV": {"caution": "Some of these results are doubtful; see the notes after them.", "from non-magnetic bcc V": {"HSE06": 0.85, "r²SCAN+rVV10": 1.49, "rev-vdW-DF2": 1.8}, "notes_on_the_results": {"caution": ["The defect overlaps its images, so this value depends on the cell's size. In r²SCAN+rVV10 it moves by +0.13 eV from Γ to the zone's boundary. At the charge 0 the same atoms were 0.9 eV lower as another defect, in HSE06, which isn't counted."]}}, "energy_released_as_the_free_neutral_atom_joins_the_sheet_eV": {"HSE06": 2.67, "r²SCAN+rVV10": 3.43, "rev-vdW-DF2": 3.76}, "charge_with_the_Fermi_level_at_mid_gap": {"HSE06": "0", "screened hybrid": "0", "r²SCAN+rVV10": "0", "rev-vdW-DF2": "0"}, "charges_stable_within_the_gap": {"HSE06": [1, 0, -1], "screened hybrid": [1, 0, -1]}, "charge_transition_levels": [{"transition": "(+2/+1)", "caution": "Some of these results are doubtful; see the notes after them.", "from_the_vacuum_eV": {"HSE06": -6.26, "screened hybrid": -6.47, "r²SCAN+rVV10": -6.31, "rev-vdW-DF2": -6.35, "r²SCAN+rVV10 with spin–orbit coupling": -6.31}, "above_the_valence_band_eV": {"HSE06": -0.12, "screened hybrid": -0.03, "r²SCAN+rVV10": -0.36, "rev-vdW-DF2": -0.49, "r²SCAN+rVV10 with spin–orbit coupling": -0.56}, "below_the_conduction_band_eV": {"HSE06": 2.1, "screened hybrid": 2.51, "r²SCAN+rVV10": 1.93, "rev-vdW-DF2": 1.79, "r²SCAN+rVV10 with spin–orbit coupling": 1.95}, "notes_on_the_results": {"caution": ["At the charge +2, r²SCAN+rVV10 has another shape or spin than HSE06, and rev-vdW-DF2 starts from that. At the charge +1 the same atoms were 0.5 eV lower as another defect, in r²SCAN+rVV10's rough search, which isn't counted."]}}, {"transition": "(+1/0)", "caution": "Some of these results are doubtful; see the notes after them.", "from_the_vacuum_eV": {"HSE06": -5.31, "screened hybrid": -5.33, "r²SCAN+rVV10": -5.3, "rev-vdW-DF2": -5.32, "r²SCAN+rVV10 with spin–orbit coupling": -5.29}, "above_the_valence_band_eV": {"HSE06": 0.82, "screened hybrid": 1.11, "r²SCAN+rVV10": 0.65, "rev-vdW-DF2": 0.54, "r²SCAN+rVV10 with spin–orbit coupling": 0.47}, "below_the_conduction_band_eV": {"HSE06": 1.16, "screened hybrid": 1.36, "r²SCAN+rVV10": 0.92, "rev-vdW-DF2": 0.76, "r²SCAN+rVV10 with spin–orbit coupling": 0.93}, "notes_on_the_results": {"caution": ["At the charge +1 the same atoms were 0.5 eV lower as another defect, in r²SCAN+rVV10's rough search, which isn't counted. At the charge 0 the same atoms were 0.9 eV lower as another defect, in HSE06, which isn't counted."]}}, {"transition": "(0/-1)", "caution": "Some of these results are doubtful; see the notes after them.", "from_the_vacuum_eV": {"HSE06": -4.55, "screened hybrid": -4.55, "r²SCAN+rVV10": -4.55, "rev-vdW-DF2": -4.63, "r²SCAN+rVV10 with spin–orbit coupling": -4.55}, "above_the_valence_band_eV": {"HSE06": 1.58, "screened hybrid": 1.89, "r²SCAN+rVV10": 1.4, "rev-vdW-DF2": 1.23, "r²SCAN+rVV10 with spin–orbit coupling": 1.2}, "below_the_conduction_band_eV": {"HSE06": 0.4, "screened hybrid": 0.58, "r²SCAN+rVV10": 0.17, "rev-vdW-DF2": 0.07, "r²SCAN+rVV10 with spin–orbit coupling": 0.19}, "notes_on_the_results": {"caution": ["At the charge 0 the same atoms were 0.9 eV lower as another defect, in HSE06, which isn't counted. At the charge -1 the same atoms were 1.1 eV lower as another defect, in r²SCAN+rVV10's rough search, which isn't counted."]}}], "agreement_of_the_methods": "HSE06, r²SCAN+rVV10 and rev-vdW-DF2 agree on the sign of the formation energy from the elements, and span 0.95 eV, or 53% of the largest. HSE06, screened hybrid, r²SCAN+rVV10 and rev-vdW-DF2 agree on its charge at mid-gap. From the vacuum, the 4 functionals' (+2/+1) levels span 0.21 eV, or 11% of HSE06's gap. From the vacuum, the 4 functionals' (+1/0) levels span 0.03 eV, or 2% of HSE06's gap. From the vacuum, the 4 functionals' (0/-1) levels span 0.08 eV, or 4% of HSE06's gap.", "states": [{"charge": 2, "method": "HSE06", "net_spin_μB": 3, "structure": "One V lies 1.49 Å beyond the sheet's outer plane of atoms, in line with a site of Pt along the normal, with 3 Se at 2.55 Å and 1 Pt at 2.86 Å.", "largest_moments_μB": ["V 2.87", "Pt 0.06"], "Bader_charges_e": ["V +1.25"], "one_electron_levels_in_the_gap_eV": {"HSE06": ["1.55 (×2): up, empty, 42% on Se, 35% on V, 23% on Pt", "1.60: up, empty, 52% on Se, 35% on Pt, 14% on V", "1.92 (×2): up, empty, 60% on Se, 36% on Pt", "1.73: down, empty, 56% on Se, 37% on Pt, 7% on V", "1.76 (×2): down, empty, 58% on Se, 35% on Pt, 7% on V", "1.84 (×2): down, empty, 59% on Se, 36% on Pt, 6% on V"], "r²SCAN+rVV10 with spin–orbit coupling": ["0.55: empty", "0.76: empty", "0.85: empty", "0.88: empty", "1.00: empty", "1.11: empty", "1.21 (×2): empty", "1.24: empty", "1.30 (×2): empty", "1.36 (×2): empty"]}, "charge_correction_eV": 3.35, "nearest_atoms": ["V 0.00 0.00 2.83", "Se 1.83 -1.05 1.40", "Se 0.00 2.11 1.40", "Se -1.83 -1.05 1.40", "Pt 0.00 0.00 -0.03"], "next_states_found": [{"higher_by_eV": {"HSE06": 0.05}, "net_spin_μB": 3, "structure": "One V lies 0.12 Å beyond the sheet's outer plane of atoms, in line with a site of Se on the sheet's far side along the normal, with 4 Se at 2.38, 2.41, 2.44 and 2.53 Å and 3 Pt at 2.57, 2.63 and 2.76 Å. Of the host's atoms, these have drawn apart: Pt–Se from 2.50 to 3.51 Å. The sheet bends by 0.2 Å across the cell."}, {"higher_by_eV": {"HSE06": 0.1}, "net_spin_μB": 1, "structure": "One V lies 0.12 Å beyond the sheet's outer plane of atoms, in line with a site of Se on the sheet's far side along the normal, with 4 Se at 2.38, 2.41, 2.44 and 2.53 Å and 3 Pt at 2.58, 2.63 and 2.75 Å. Of the host's atoms, these have drawn apart: Pt–Se from 2.50 to 3.51 Å. The sheet bends by 0.2 Å across the cell. Its moments are opposed (a broken-symmetry state), so this isn't a true gap between multiplets."}]}, {"charge": 1, "method": "HSE06", "net_spin_μB": 2, "structure": "One V lies 0.10 Å beyond the sheet's outer plane of atoms, in a hollow, with 4 Se at 2.39, 2.42, 2.51 and 2.56 Å and 3 Pt at 2.50, 2.65 and 2.81 Å. Of the host's atoms, these have drawn apart: Pt–Se from 2.50 to 3.64 Å. The sheet bends by 0.2 Å across the cell.", "largest_moments_μB": ["V 2.00", "Se -0.08"], "Bader_charges_e": ["V +1.33"], "one_electron_levels_in_the_gap_eV": {"HSE06": ["0.50: up, filled, 63% on Se, 26% on Pt, 11% on V", "1.51: up, empty, 54% on Se, 36% on Pt, 10% on V", "1.72: up, empty, 52% on Se, 35% on Pt, 13% on V", "1.80: up, empty, 56% on Se, 36% on Pt, 8% on V", "0.48: down, filled, 67% on Se, 29% on Pt, 5% on V", "1.63: down, empty, 58% on Se, 37% on Pt, 5% on V", "1.79: down, empty, 57% on Se, 38% on Pt, 6% on V", "1.87: down, empty, 59% on Se, 38% on Pt"], "r²SCAN+rVV10 with spin–orbit coupling": ["0.09: filled", "0.35 (×2): filled", "0.89: empty", "0.99: empty", "1.11 (×2): empty", "1.18: empty", "1.25: empty", "1.30 (×2): empty", "1.34: empty"]}, "charge_correction_eV": 0.78, "nearest_atoms": ["V 0.00 0.00 1.58", "Se -1.53 1.79 1.96", "Se 0.43 -2.38 1.59", "Pt -1.50 -1.32 0.08", "Se 2.26 1.09 1.70", "Se 0.33 0.04 -0.96", "Pt 0.37 2.30 0.32", "Pt 2.23 -1.10 0.25"], "next_states_found": [{"higher_by_eV": {"HSE06": 0.14}, "net_spin_μB": 4, "structure": "One V lies 0.10 Å beyond the sheet's outer plane of atoms, in line with a site of Se on the sheet's far side along the normal, with 4 Se at 2.41, 2.43, 2.46 and 2.50 Å and 3 Pt at 2.61, 2.67 and 2.72 Å. Of the host's atoms, these have drawn apart: Pt–Se from 2.50 to 3.28 Å and Pt–Se from 2.50 to 3.37 Å. The sheet bends by 0.2 Å across the cell."}, {"higher_by_eV": {"HSE06": 0.18}, "net_spin_μB": 2, "structure": "One V lies 0.09 Å beyond the sheet's outer plane of atoms, in line with a site of Se on the sheet's far side along the normal, with 4 Se at 2.41, 2.44, 2.46 and 2.49 Å and 3 Pt at 2.60, 2.66 and 2.72 Å. Of the host's atoms, these have drawn apart: Pt–Se from 2.50 to 3.30 Å and Pt–Se from 2.50 to 3.36 Å. The sheet bends by 0.2 Å across the cell. Its moments are opposed (a broken-symmetry state), so this isn't a true gap between multiplets."}]}, {"charge": 0, "method": "HSE06", "net_spin_μB": 3, "structure": "One V lies 0.08 Å beyond the sheet's outer plane of atoms, in line with a site of Se on the sheet's far side along the normal, with 4 Se at 2.41, 2.48 (×2) and 2.50 Å and 3 Pt at 2.57, 2.62 and 2.79 Å. Of the host's atoms, these have drawn apart: Pt–Se from 2.50 to 3.17 Å and Pt–Se from 2.50 to 3.55 Å. The sheet bends by 0.2 Å across the cell.", "largest_moments_μB": ["V 1.99", "Pt 0.37", "Se 0.34", "Se 0.05"], "Bader_charges_e": ["V +1.34"], "one_electron_levels_in_the_gap_eV": {"HSE06": ["0.49: up, filled, 64% on Se, 32% on Pt", "0.67: up, filled, 65% on Se, 30% on Pt, 6% on V", "1.72: up, empty, 52% on Se, 35% on Pt, 13% on V", "1.87: up, empty, 57% on Se, 36% on Pt, 7% on V", "0.64: down, filled, 66% on Se, 30% on Pt", "1.63: down, empty, 58% on Se, 39% on Pt", "1.84: down, empty, 56% on Se, 38% on Pt, 6% on V"], "r²SCAN+rVV10 with spin–orbit coupling": ["0.06: filled", "0.18: filled", "0.45: filled", "0.54 (×2): filled", "1.02: empty", "1.11: empty", "1.19: empty", "1.24: empty", "1.32: empty"]}, "nearest_atoms": ["V 0.00 0.00 1.55", "Se -1.66 1.71 1.87", "Se 0.23 -2.46 1.54", "Se 2.37 0.67 1.85", "Se 0.23 -0.04 -0.94", "Pt -1.62 -1.36 0.10", "Pt 0.16 2.26 0.23", "Pt 2.11 -1.28 0.24"], "next_states_found": [{"higher_by_eV": {"HSE06": 0.02}, "net_spin_μB": 1, "structure": "One V lies 0.07 Å beyond the sheet's outer plane of atoms, in line with a site of Se on the sheet's far side along the normal, with 4 Se at 2.41, 2.47 and 2.50 (×2) Å and 3 Pt at 2.57, 2.61 and 2.79 Å. Of the host's atoms, these have drawn apart: Pt–Se from 2.50 to 3.19 Å and Pt–Se from 2.50 to 3.55 Å. The sheet bends by 0.2 Å across the cell. Its moments are opposed (a broken-symmetry state), so this isn't a true gap between multiplets."}, {"higher_by_eV": {"HSE06": 0.15}, "net_spin_μB": 5, "structure": "One V lies 0.06 Å beyond the sheet's outer plane of atoms, in line with a site of Se on the sheet's far side along the normal, with 4 Se at 2.44 (×3) and 2.47 Å and 3 Pt at 2.68 Å. Of the host's atoms, these have drawn apart: Pt–Se from 2.50 to 3.20 Å (×3). The sheet bends by 0.2 Å across the cell."}]}, {"charge": -1, "method": "HSE06", "net_spin_μB": 2, "structure": "One V lies 0.06 Å beyond the sheet's outer plane of atoms, in line with a site of Se on the sheet's far side along the normal, with 4 Se at 2.43, 2.49 (×2) and 2.52 Å and 3 Pt at 2.55, 2.62 and 2.77 Å. Of the host's atoms, these have drawn apart: Pt–Se from 2.50 to 3.43 Å and Pt–Se from 2.50 to 3.47 Å. The sheet bends by 0.2 Å across the cell.", "largest_moments_μB": ["V 1.99"], "Bader_charges_e": ["V +1.34"], "one_electron_levels_in_the_gap_eV": {"HSE06": ["0.19: up, filled, 77% on Se, 20% on Pt", "0.72: up, filled, 66% on Se, 29% on Pt, 5% on V", "0.86: up, filled, 63% on Se, 32% on Pt, 5% on V", "1.76: up, empty, 53% on Se, 36% on Pt, 10% on V", "1.90: up, empty, 58% on Se, 37% on Pt, 6% on V", "0.70: down, filled, 67% on Se, 31% on Pt", "0.84: down, filled, 65% on Se, 32% on Pt", "1.86: down, empty, 57% on Se, 38% on Pt, 5% on V"], "r²SCAN+rVV10 with spin–orbit coupling": ["0.18: filled", "0.32: filled", "0.61 (×2): filled", "0.71: filled", "0.74: filled", "1.15: empty", "1.23: empty", "1.29: empty"]}, "charge_correction_eV": 0.71, "nearest_atoms": ["V 0.00 0.00 1.51", "Se -1.79 1.62 1.79", "Se 2.41 0.47 1.89", "Se 0.14 -0.13 -0.98", "Se 0.11 -2.52 1.50", "Pt -0.02 2.16 0.15", "Pt -1.70 -1.42 0.11", "Pt 2.03 -1.39 0.23"], "next_states_found": [{"higher_by_eV": {"HSE06": 0.16}, "net_spin_μB": 4, "structure": "One V lies 0.07 Å beyond the sheet's outer plane of atoms, in line with a site of Se on the sheet's far side along the normal, with 4 Se at 2.46 (×3) and 2.48 Å and 3 Pt at 2.61, 2.67 and 2.72 Å. Of the host's atoms, these have drawn apart: Pt–Se from 2.50 to 3.06 Å, Pt–Se from 2.50 to 3.12 Å and Pt–Se from 2.50 to 3.45 Å. The sheet bends by 0.2 Å across the cell."}, {"higher_by_eV": {"HSE06": 0.19}, "net_spin_μB": 2, "structure": "One V lies 0.06 Å beyond the sheet's outer plane of atoms, in line with a site of Se on the sheet's far side along the normal, with 4 Se at 2.46 (×3) and 2.49 Å and 3 Pt at 2.60, 2.66 and 2.72 Å. Of the host's atoms, these have drawn apart: Pt–Se from 2.50 to 3.06 Å, Pt–Se from 2.50 to 3.16 Å and Pt–Se from 2.50 to 3.45 Å. The sheet bends by 0.2 Å across the cell. Its moments are opposed (a broken-symmetry state), so this isn't a true gap between multiplets."}]}], "lowest_neutral_shapes_of_the_search": [{"method": "r²SCAN+rVV10, roughly, in the small cell", "above_the_lowest_eV": 0.0, "net_spin_μB": 3, "structure": "One V lies 0.03 Å beyond the sheet's outer plane of atoms, in line with a site of Se on the sheet's far side along the normal, with 4 Se at 2.38, 2.43, 2.45 and 2.50 Å and 3 Pt at 2.54, 2.61 and 2.77 Å. Of the host's atoms, these have drawn apart: Pt–Se from 2.51 to 3.01 Å and Pt–Se from 2.51 to 3.55 Å."}, {"method": "r²SCAN+rVV10, roughly, in the small cell", "above_the_lowest_eV": 0.0, "net_spin_μB": 3, "structure": "One V lies 0.02 Å beyond the sheet's outer plane of atoms, in line with a site of Se on the sheet's far side along the normal, with 4 Se at 2.37, 2.41, 2.45 and 2.48 Å and 3 Pt at 2.52, 2.64 and 2.78 Å. Of the host's atoms, these have drawn apart: Pt–Se from 2.51 to 3.61 Å."}, {"method": "r²SCAN+rVV10, roughly, in the small cell", "above_the_lowest_eV": 0.17, "net_spin_μB": 5, "structure": "One V lies 0.04 Å beyond the sheet's outer plane of atoms, in line with a site of Se on the sheet's far side along the normal, with 4 Se at 2.41 (×3) and 2.48 Å and 3 Pt at 2.65 (×2) and 2.68 Å. Of the host's atoms, these have drawn apart: Pt–Se from 2.51 to 3.07 Å, Pt–Se from 2.51 to 3.15 Å and Pt–Se from 2.51 to 3.23 Å."}, {"method": "r²SCAN+rVV10, roughly, in the small cell", "above_the_lowest_eV": 0.33, "net_spin_μB": 3, "structure": "One V lies 0.92 Å beyond the sheet's outer plane of atoms, in a hollow, with 3 Se at 2.42 and 2.55 (×2) Å and 1 Pt at 2.50 Å. Of the host's atoms, these have drawn apart: Pt–Se from 2.51 to 3.65 Å."}], "the_same_neutral_atoms_as_another_defect": {"lower_by_eV": {"HSE06": 0.94, "r²SCAN+rVV10": 1.0}, "method": "HSE06", "net_spin_μB": 1, "structure": "One Pt lies 1.73 Å along the normal and 0.30 Å sideways from a site of Pt, with 3 Se at 2.40 (×2) and 2.51 Å and 1 V at 2.41 Å. From it, that site's other neighbours are 3 Se at 3.69 and 4.08 (×2) Å. One V lies 0.65 Å along the normal and 0.08 Å sideways from a site of Pt, with 1 Pt at 2.41 Å and 4 Se at 2.45 (×3) and 2.93 Å."}, "run_times": ["r²SCAN+rVV10 single point in our DFT code (36 atoms): 16 s on 4 vCPUs (AMD EPYC).", "r²SCAN+rVV10 rough relaxations of the search, up to eight in turn, in our DFT code, 25 runs (37 atoms): 84 to 5,989 s each on 4 vCPUs (AMD EPYC 9755).", "relaxations with a learned potential, and not DFT (37 atoms): 3 s on one shared H100.", "r²SCAN+rVV10 single point in our DFT code, 7 runs (75 to 76 atoms): 33 to 209 s each on 16 vCPUs (AMD EPYC, AMD EPYC 9755).", "r²SCAN+rVV10 relaxation in our DFT code, 24 runs (76 atoms): 241 to 417 s each on 16 vCPUs (AMD EPYC 9755).", "HSE06 single point in our DFT code (75 atoms): 15 s on one H200.", "HSE06 relaxation in our DFT code, 33 runs (76 atoms): 15 to 37 s each on one H100.", "r²SCAN+rVV10 search for a lower electronic state in our DFT code, 6 runs (76 atoms): 312 to 530 s each on 16 vCPUs (AMD EPYC 9755, Intel Xeon 6975P-C).", "HSE06 search for a lower electronic state in our DFT code, 7 runs (76 atoms): 33 to 48 s each on one H100.", "screened hybrid single point in our DFT code (75 atoms): 23 s on one H200.", "screened hybrid single point with a search for a lower electronic state in our DFT code, 5 runs (76 atoms): 91 to 112 s each on one H100.", "rev-vdW-DF2 single point in our DFT code (75 atoms): 21 s on 16 vCPUs (AMD EPYC).", "rev-vdW-DF2 relaxation with a search for a lower electronic state in our DFT code, 5 runs (76 atoms): 241 to 333 s each on 16 vCPUs (AMD EPYC 9755).", "r²SCAN+rVV10 spin–orbit single point in our DFT code (75 atoms): 12 s on one H100.", "r²SCAN+rVV10 spin–orbit single point with a search for a lower electronic state in our DFT code, 5 runs (76 atoms): 32 to 45 s each on one H100."]}